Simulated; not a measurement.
{"formula": "CuWO4", "space_group": "P-1", "property": "dielectric response", "method": {"name": "r²SCAN finite displacements for the vibrations and the Born charges, by forces and Berry phases, and HSE06 perturbation theory for the electronic permittivity, at 0 K, in its magnetic order", "program": "dft", "known_error": "In our tests of this method on magnetic insulators in which HSE06 gave a value, most of them with a U, the electronic permittivity was typically 5% from the measured one (12 crystals, whose mean errors reached 10%), and the static one typically 7% (15, many measured at room temperature, whose mean errors reached 21%)."}, "notes": ["Perturbation theory here doesn't take r²SCAN with spin, so the electronic permittivity is HSE06's, on the same structure.", "The indices and the reflectance, at normal incidence, hold well below the gap and above the vibrations, and the polarisability is by Clausius and Mossotti's relation. A single permittivity is a mean over directions, and the single index and the reflectance follow from the mean electronic permittivity. The principal indices are listed lowest first, and the birefringence is their spread.", "Tensors have x along a and y in the plane of a and b, and a Born tensor is that of the atom at its site's listed position, with a row for each direction of the field. An element's sites are numbered in the structure's order.", "The listed frequencies are harmonic, at Γ and transverse, with each degenerate set given once. Stability away from Γ wasn't calculated.", "The values leave out spin–orbit coupling.", "The remaining notes are on the crystal's structure and ground state.", "A crystal with this formula and space group has been made, but this one began from another, predicted structure, and needn't have the same arrangement of atoms.", "r²SCAN can choose the wrong magnetic order, or give one to a crystal that really has none."], "caution": "The crystal's structure or ground state is in some doubt; see the notes after the results.", "values": {"static_permittivity": 8.33, "electronic_permittivity": 3.78, "ionic_permittivity": 4.54, "refractive_index": 1.95, "principal_refractive_indices": [1.857, 1.949, 2.026], "birefringence": 0.169, "reflectance_below_the_gap": 0.103, "electronic_polarisability_Å3_per_formula_unit": 9.79, "static_permittivity_tensor": [[10.9, -1.02, -0.65], [-1.02, 6.51, 0.59], [-0.65, 0.59, 7.56]], "electronic_permittivity_tensor": [[3.68, -0.26, -0.13], [-0.26, 3.76, 0.09], [-0.13, 0.09, 3.91]], "born_charges_e": [{"site": "Cu", "mean": 2.15, "tensor": [[1.4, -0.5, 0.15], [-0.44, 2.47, 0.35], [-0.09, 0.31, 2.58]]}, {"site": "W", "mean": 5.81, "tensor": [[6.67, -0.34, -0.91], [-0.16, 5.06, 0.04], [-0.12, 0.16, 5.71]]}, {"site": "O1", "mean": -2.03, "tensor": [[-2.45, 0.21, -0.92], [-0.05, -1.49, -0.49], [-1.26, -0.46, -2.16]]}, {"site": "O2", "mean": -2.13, "tensor": [[-1.61, 1.09, 1.06], [0.66, -1.42, -0.95], [1.17, -1.11, -3.37]]}, {"site": "O3", "mean": -1.77, "tensor": [[-1.0, 0.81, -0.24], [1.11, -3.26, 1.03], [-0.39, 0.97, -1.06]]}, {"site": "O4", "mean": -2.02, "tensor": [[-3.01, -1.27, 0.85], [-1.12, -1.36, 0.02], [0.69, 0.12, -1.69]]}], "infrared_active_frequencies_cm-1": [122, 176, 205, 252, 272, 288, 316, 356, 433, 463, 481, 618, 643, 799, 959], "permittivity_that_each_adds": [0.1, 0.12, 0.08, 0.92, 0.56, 0.03, 0.34, 0.17, 0.33, 0.19, 0.24, 0.51, 0.66, 0.14, 0.17], "other_optical_frequencies_cm-1": [103, 111, 124, 157, 182, 200, 246, 273, 294, 320, 401, 435, 485, 553, 659, 708, 789, 972], "highest_polar_longitudinal_frequency_cm-1": 1034}, "structure": {"cell": {"a": 4.912, "b": 5.89, "c": 6.534, "alpha": 74.04, "beta": 91.72, "gamma": 70.98}, "sites": [["Cu", "2i", 0.1516, 0.2895, 0.1913], ["W", "2i", 0.3284, 0.3462, 0.6414], ["O", "2i", 0.0522, 0.2828, 0.4793], ["O", "2i", 0.1513, 0.3783, 0.8838], ["O", "2i", 0.4145, 0.957, 0.2545], ["O", "2i", 0.4515, 0.4478, 0.3432]], "relaxed_in": "r²SCAN", "starting_structure": "a calculated one from the Alexandria database"}, "ground_state": {"method": "r²SCAN", "program": "dft", "energy_above_hull_meV_per_atom": 45, "magnetic_order": "antiferromagnetic"}, "notes_on_the_results": {"notes": ["Of the 4.54 that the ions add to the mean permittivity, 0.92 comes from the vibration at 252 cm⁻¹ (kinetic energy 87% O), 0.66 from that at 643 cm⁻¹ (94% O) and 0.56 from that at 272 cm⁻¹ (51% O, 27% W and 23% Cu). The lowest vibration that adds 0.1 or more is at 122 cm⁻¹ (71% Cu and 20% W), and adds 0.10. The polar vibrations' mean frequency, weighted by what each adds and taken over inverse squares, is 312 cm⁻¹.", "The lowest optical vibration's kinetic energy is 64% W and 28% Cu, and the highest one's 95% O.", "The structure's symmetry forbids piezoelectricity.", "For comparison, the crystal was relaxed again and calculated wholly in PBEsol, with a U of 7 eV on Cu and 6.2 eV on W. Its volume there is 1.7% larger. Its gap on the k-mesh is then 2.09 eV. That gives a mean electronic permittivity of 4.39 and a static one of 9.01, with the lowest vibration at 102 cm⁻¹. That relaxation, and any run in PBEsol with phonons or Berry phases, count in this record's times, but not in its values.", "The remaining notes are on the crystal's structure and ground state.", "Another structure of this formula, a measured one (COD 2101692) in space group P-1 too but with its atoms arranged differently, lies 40 meV per atom below the crystal.", "Without a U, the gap in r²SCAN of a compound with moments on an open d shell can be several times too narrow."]}, "run_times": {"this_property": ["r²SCAN finite-difference Γ-point phonons with their ground state (24 atoms, 50 k-points, spin-polarised): 8.1 min on 16 vCPUs (AMD EPYC).", "r²SCAN single point with Berry-phase polarisation, 37 runs (24 atoms, 90 k-points, spin-polarised): 23 to 62 s each on 16 vCPUs, summing to 21 min.", "HSE06 single point (24 atoms, 16 k-points, spin-polarised): 39 s on 16 vCPUs (AMD EPYC).", "HSE06 DFPT permittivity and Born charges with their ground state (24 atoms, 16 k-points, further k-points of its own for the field's response, spin-polarised): 14 min on 32 vCPUs (Intel Xeon).", "PBEsol+U single point, 4 runs (24 atoms, spin-polarised): from 9 s (18 k-points, light settings) to 32 s (30 k-points) on 4 vCPUs, summing to 77 s.", "PBEsol+U single point (24 atoms, 140 k-points, spin-polarised): 36 s on 16 vCPUs (AMD EPYC).", "PBEsol+U search for the lowest filling of the orbitals, 2 runs (24 atoms, 9 k-points, spin-polarised, light settings): 10 to 34 s each on 4 vCPUs.", "PBEsol+U relaxation (24 atoms, 30 k-points, spin-polarised, 8 steps): 14 s on 16 vCPUs (AMD EPYC).", "PBEsol+U single point with band energies, 3 runs (24 atoms, 140 k-points, spin-polarised): from 23 s (bands at 15 k-points) to 34 s (bands at 128 k-points) on 16 vCPUs (AMD EPYC), summing to 90 s.", "PBEsol+U DFPT Γ-point phonons, permittivity and Born charges with their ground state (24 atoms, 50 k-points, further k-points of its own for the field's response, spin-polarised): 3.6 min on 16 vCPUs (AMD EPYC).", "Together these used 17 vCPU-hours."]}}